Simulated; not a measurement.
{"property": "XPS core-level shifts at a defect", "host": "4H-SiC", "formula": "SiC", "space_group": "P6_3mc", "defect": "B on a site of C next to O on a site of C", "symbol": "B_C–O_C(-1)", "charge": -1, "series": ["Core-level shifts of O in 4H-SiC", "Core-level shifts of B in 4H-SiC", "Core-level shifts of the host's atoms around a guest on a site of C next to O on a site of C in 4H-SiC"], "method": "Every value is calculated by DFT, and not measured, in the plane-wave PAW program VASP 6.6.1. The cell has 160 sites, on a lattice from r²SCAN in our DFT code, with one mean-value k-point, a cutoff of 410 eV and the PAW files B_GW, C, O and Si_GW. The start is the lowest state of this charge in an earlier search of many sites, shapes and spins, in r²SCAN and HSE06. Its relaxation is in the meta-GGA r²SCAN, as a closed shell. That state's bonds, charges and core levels are used to choose at most three atoms, within 5.5 Å of the defect. On that structure, r²SCAN, the screened hybrid HSE06 and the GGA PBEsol give each one's binding energy as the difference of two total energies (ΔSCF), without and with a whole core hole. Its electron leaves the cell, the valence electrons relax, and the atoms and the other core electrons are held. The hole has no spin, and there is no spin–orbit coupling. Such an energy holds a constant of the PAW file, so only its shift is given, from a reference in the same supercell. Our own code aligns each cell with the perfect one by its far atoms' core levels, and takes out the potential of a charged defect's images, as Kumagai and Oba's point charges (Phys. Rev. B 89, 195205) in the crystal's calculated static permittivity. Bader charges are from critic2, with the smooth valence density summed in the whole density's basins, so they can differ from all-electron ones. The warm-ups start from neutral atoms' density, which in a charged cell draws a harmless warning from VASP's mixer (BRMIX).", "definitions": "A positive shift is to a higher binding energy. It's that between two peaks of one sample, with one Fermi level, in the limit of few defects. A defect that moves the Fermi level also moves all the peaks together, which isn't counted. A charged defect's own potential is counted, with no screening by free carriers or by a nearby defect of the other sign. The initial-state part is from the Kohn–Sham core level in the ground state, and the screening part is the rest, which is negative where the electrons screen the hole better than at the reference. The final state is the one that an SCF with a closed shell reached, and there are no satellites, widths or intensities. Few atoms lie beside a dilute defect, so a shift doesn't show that its peak could be seen. A small v is a vacancy.", "lab_check": "This method missed its lab check, whose mark was a mean miss of 25%. On 36 shifts of a host's atom with one or two known bonds changed, r²SCAN's mean miss was 0.63 eV, or 56% of the measured shifts' mean size (59% in HSE06 and 52% in PBEsol). Of the 34 that were measured at 0.3 eV or more, it gave 33 the right sign and 1 almost no shift, but it gave the smaller shift of Si–H in silicon the wrong sign. All are lines of O, C, Si, Ge or As, so no metal's line was checked, and none was measured at a lone defect in a bulk crystal. They are of the same bond at a surface, at an interface or in a film, where its strain, screening and charge differ. Our shift was too large in 13 of the 14 where our defect was charged (mostly O–H), and too small in 15 of the 22 where it was neutral. On 6 shifts between two forms of a guest, mostly in heavily doped or implanted samples, r²SCAN's mean miss was 2.55 eV (89%), with every sign right. Most of that miss is from two shifts in SiO₂ between forms of opposite charge, which it made about 2.5 times too large.", "known_error": "In our tests in r²SCAN, a cell about twice as large moved 35 shifts at 16 charged defects by a mean 0.02 eV (1.5% of their mean size) and at most 0.08, and 12 shifts at 6 neutral ones by a mean 0.04 eV (6%) and at most 0.15, at a deep defect in silicon. A cutoff of 600 eV with harder PAW files for the light elements moved 20 shifts by a mean 0.01 eV (0.7%). Like atoms' core levels in the perfect cells differ by up to 0.04 eV, and mostly by under 0.01, so a shift of under 0.1 eV means little. Searching 61 defects again, with three times the random moves, found a lower state at 7 of their 183 stable charges (4%).", "notes": ["In our test on one pair of gas molecules, the frozen core of this PAW file for B made the B 1s shift 7% larger than all-electron ΔSCF's in PySCF.", "In our tests on a few gas molecules, the frozen core of this PAW file for Si made Si 2p shifts about 10% larger than all-electron ΔSCF's in PySCF with bonds to F or Cl, and about 20% with bonds to O."], "lines": [{"line": "O 1s", "atom": "O1", "which": "the defect's own O", "neighbours_in_r²SCAN": "2 Si at 1.67 Å", "Bader_charge_in_r²SCAN_e": -1.67, "against": "the line of O_C(+2) in the same crystal", "shift_eV": {"r²SCAN": -3.23, "HSE06": -3.26, "PBEsol": -3.02}, "agreement_between_methods": "The three methods agree on the sign. They span 0.24 eV, or 8% of their mean size.", "parts_in_r²SCAN_eV": {"initial_state": -3.8, "screening": 0.57}, "alignment_and_images_included_in_r²SCAN_eV": -1.01, "reference_sites_in_r²SCAN": [{"neighbours": "4 Si at 2.00 to 2.02 Å", "Bader_charge_e": -1.66}]}, {"line": "B 1s", "atom": "B2", "which": "the defect's own B", "neighbours_in_r²SCAN": "4 Si at 1.92 to 1.99 Å", "Bader_charge_in_r²SCAN_e": -2.42, "against": "the line of B_Si(-1) in the same crystal", "shift_eV": {"r²SCAN": -3.56, "HSE06": -3.58, "PBEsol": -3.27}, "agreement_between_methods": "The three methods agree on the sign. They span 0.31 eV, or 9% of their mean size.", "parts_in_r²SCAN_eV": {"initial_state": -3.26, "screening": -0.3}, "alignment_and_images_included_in_r²SCAN_eV": 0.07, "reference_sites_in_r²SCAN": [{"neighbours": "4 C at 1.77 to 1.78 Å", "Bader_charge_e": 1.7}]}, {"line": "Si 2p", "atom": "Si8", "which": "the Si whose bonds the defect changes most, or one of several such, which is on or near a site of its own, 2.0 Å from the nearest part of the defect", "neighbours_in_r²SCAN": "2 C at 1.88 to 1.89 Å and 1 B at 1.99 Å", "Bader_charge_in_r²SCAN_e": 1.87, "against": "the line of Si on the same kind of site in the perfect crystal", "shift_eV": {"r²SCAN": -1.63, "HSE06": -1.59, "PBEsol": -1.45}, "shift_from_the_mean_line_of_all_its_sites_eV": {"r²SCAN": -1.61, "HSE06": -1.57, "PBEsol": -1.43}, "agreement_between_methods": "The three methods agree on the sign. They span 0.18 eV, or 12% of their mean size.", "parts_in_r²SCAN_eV": {"initial_state": -1.11, "screening": -0.52}, "alignment_and_images_included_in_r²SCAN_eV": -0.34, "reference_sites_in_r²SCAN": [{"share": 0.5, "neighbours": "4 C at 1.88 to 1.89 Å", "Bader_charge_e": 2.74, "shift_from_the_mean_eV": -0.02}, {"is_this_atom's": true, "share": 0.5, "neighbours": "4 C at 1.89 to 1.90 Å", "Bader_charge_e": 2.73, "shift_from_the_mean_eV": 0.02}]}], "structure_in_r²SCAN": {"shape": "One O lies 0.75 Å from a 4-fold site of C, with 2 Si at 1.67 Å. One B lies on a 4-fold site of C, with 4 Si at 1.92 to 1.99 Å. Those two atoms are 3.08 Å apart. The site of C that holds O is of kind 2 of 2, which has 4 Si at 1.89 Å in the perfect crystal. The site of C that holds B is of kind 2 of 2, which has 4 Si at 1.89 Å in the perfect crystal.", "largest_force_eV_per_Å": 0.02, "triplet_above_the_closed_shell_at_this_structure_and_k_point_eV": 2.12, "nearest_and_most_shifted_atoms": {"columns": "atom, x, y and z (Å from the defect's middle), Bader charge (e), and initial-state shift (eV; B 1s, C 1s, O 1s and Si 2p) from its own site in the perfect crystal, or for one of the defect's own atoms from its reference", "rows": ["O1 -0.468 -1.446 -0.233 -1.67 -3.80", "B2 0.469 1.446 0.233 -2.42 -3.26", "Si3 0.729 -2.050 0.757 +2.84 +0.12", "Si4 -0.835 -1.151 -1.833 +2.86 +0.10", "Si5 2.115 0.659 0.845 +2.52 -1.04", "Si6 0.566 1.553 -1.689 +2.54 -1.02", "Si7 0.540 3.305 0.842 +2.49 -0.95", "Si8 -1.184 0.598 0.952 +1.87 -1.11", "Si9 -2.516 -1.743 0.932 +2.02 -0.30", "C10 0.631 -3.808 0.193 -2.75 -0.44", "C11 -0.936 -2.912 -2.381 -2.75 -0.44", "C12 0.635 -0.206 -2.397 -2.76 -0.59", "C13 2.214 -1.121 0.193 -2.76 -0.59", "Si14 0.602 -3.776 -1.702 +2.73 -0.22", "C15 -2.454 -3.614 0.223 -2.66 +0.00", "Si16 2.150 -1.086 -1.696 +2.74 -0.31", "C17 -2.590 1.617 0.218 -2.75 -0.60", "C18 -1.001 0.710 2.831 -2.75 -0.59"]}, "references": {"B_Si(-1)": "One B lies on a 4-fold site of Si, with 4 C at 1.77 to 1.78 Å. The site of Si that holds B is of kind 2 of 2, which has 4 C at 1.89 to 1.90 Å in the perfect crystal.", "O_C(+2)": "One O lies on a 4-fold site of C, with 4 Si at 2.00 to 2.02 Å. The site of C that holds O is of kind 1 of 2, which has 4 Si at 1.88 to 1.90 Å in the perfect crystal."}, "primitive_cell_Å": ["3.0779 0.0000 0.0000", "-1.5390 2.6655 0.0000", "0.0000 0.0000 10.0772"], "supercell_matrix": [[0, 4, 0], [2, -1, -1], [-5, -2, 0]], "nearest_image_Å": 12.3}, "run_times": ["r²SCAN relaxation in VASP, with core levels and a triplet's single point, 3 runs (160 atoms): 277 to 726 s each on 16 vCPUs (AMD EPYC, Intel Xeon).", "r²SCAN relaxation of the perfect cell in VASP, with core levels and Bader charges (160 atoms): 369 s on 16 vCPUs (AMD EPYC).", "r²SCAN single point in VASP, and its Bader charges in critic2, 4 runs (160 atoms): 219 to 310 s each on 16 vCPUs (AMD EPYC).", "r²SCAN single points without a core hole and with each, in VASP, from a semilocal warm-up, 5 runs (160 atoms): 379 to 752 s each on 16 vCPUs (AMD EPYC, Intel Xeon).", "HSE06 single point without a core hole, in VASP, from a semilocal warm-up, 4 runs (160 atoms): 400 to 713 s each on 16 vCPUs (AMD EPYC).", "HSE06 single point with a core hole, in VASP, from a semilocal warm-up, 9 runs (160 atoms): 397 to 776 s each on 16 vCPUs (AMD EPYC).", "PBEsol single points without a core hole and with each, in VASP, from a semilocal warm-up, 5 runs (160 atoms): 113 to 288 s each on 16 vCPUs (AMD EPYC).", "PBEsol single point without a core hole, in VASP, from a semilocal warm-up (160 atoms): 72 s on 16 vCPUs (AMD EPYC)."]}